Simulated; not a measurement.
{"material": "amorphous Sn₃₈In₃₂Si₃₀ oxide", "nominal_atomic_percent": {"In": 11.27, "O": 64.79, "Si": 10.56, "Sn": 13.38}, "how_its_cells_were_made": "The learned potential PET-MAD-S 1.6 cooled 6 melts of about 100 atoms (starting temperature 3400 to 4100 K) at 76 to 91 K/ps, with its pressure corrected to DFT's, to 45% of their starting temperature, and then to 300 K in a few ps. VASP, in r²SCAN+rVV10 without spin, then relaxed each glass's atoms and volume at 0 K. Springs kept the hot anions from pairing. So fast a quench leaves more disorder than a real glass has, and the composition may really crystallise or unmix.", "cell": "Number 3 of 6. One cell's values scatter about the glass's.", "atoms_in_the_cell": {"In": 12, "O": 66, "Si": 11, "Sn": 13}, "structure": {"method": "A learned potential's quench, last relaxed in r²SCAN+rVV10 by our DFT code.", "cubic_cell_side_angstrom": 10.957, "positions_angstrom": {"In": [[8.41, 2.46, 5.01], [7.65, 7.66, 8.35], [0.32, 7.2, 7.36], [8.72, 5.66, 2.87], [3.87, 8.62, 6.61], [6.04, 0.13, 7.71], [4.2, 5.69, 8.64], [8.58, 0.04, 10.08], [3.97, 4.58, 1.5], [10.91, 0.57, 1.97], [1.74, 9.66, 4.48], [6.7, 5.2, 10.88]], "O": [[0.36, 10.87, 5.33], [8.04, 4.36, 1.42], [6.07, 5.33, 5.91], [10.18, 4.52, 10.42], [9.87, 10.26, 0.59], [7.62, 9.37, 1.68], [5.57, 3.59, 8.2], [5.29, 6.24, 1.21], [8.01, 4.47, 7.3], [2.02, 4.25, 4.35], [3.36, 5.2, 10.49], [10.34, 2.49, 5.51], [8.39, 4.69, 4.75], [1.93, 5.44, 1.87], [3.63, 10.17, 5.18], [1.86, 2.66, 9.93], [1.02, 6.04, 9.14], [5.53, 3.52, 0.57], [0.13, 3.76, 7.8], [2.18, 10.04, 9.19], [7.43, 1.94, 7.21], [4.64, 9.44, 8.38], [2.25, 8.04, 1.29], [9.71, 7.58, 2.49], [1.78, 9.01, 6.81], [5.68, 0.45, 1.88], [10.73, 7.05, 0.01], [8.09, 6.97, 6.28], [9.08, 1.03, 3.41], [2.86, 10.27, 2.58], [7.09, 9.38, 7.04], [8.98, 9.19, 4.53], [6.63, 2.4, 4.01], [3.93, 1.29, 10.7], [10.7, 5.03, 3.22], [0.35, 7.86, 4.56], [7.83, 6.92, 0.7], [7.14, 7.07, 3.57], [9.71, 1.76, 9.81], [1.48, 0.61, 0.61], [0.98, 1.72, 3.55], [4.75, 8.79, 2.43], [4.12, 1.81, 3.62], [9.46, 6.49, 8.61], [3.15, 3.9, 7.6], [7.83, 1.45, 0.82], [2.62, 2.88, 1.47], [8.28, 8.96, 9.83], [4.37, 1.29, 7.56], [10.55, 2.65, 1.51], [6.19, 6.32, 9.12], [7.6, 3.46, 9.7], [4.77, 4.46, 3.56], [0.35, 0.4, 7.94], [0.86, 5.82, 6.01], [1.81, 2.02, 6.09], [6.59, 0.55, 9.66], [5.33, 7.94, 5.27], [4.72, 3.16, 5.74], [3.03, 7.07, 4.14], [3.68, 6.5, 6.79], [10.77, 8.88, 8.35], [0.19, 9.7, 2.93], [6.48, 10.35, 4.21], [3.14, 7.62, 9.48], [4.04, 9.55, 0.08]], "Si": [[2.47, 1.79, 0.21], [3.4, 9.13, 1.52], [10.17, 8.63, 3.64], [3.51, 9.21, 9.55], [1.03, 9.91, 8.04], [0.59, 1.47, 5.15], [10.44, 5.92, 9.75], [7.21, 3.3, 8.11], [5.1, 2.94, 4.21], [4.39, 2.85, 7.28], [7.66, 5.4, 6.02]], "Sn": [[1.49, 3.95, 6.38], [1.29, 6.14, 3.94], [4.58, 10.84, 3.55], [9.25, 8.37, 0.59], [7.21, 8.57, 5.15], [5.78, 1.61, 0.21], [0.41, 2.14, 8.8], [7.54, 0.23, 2.6], [1.04, 3.53, 2.59], [9.05, 3.09, 0.27], [4.57, 6.08, 4.95], [1.99, 6.58, 10.92], [6.36, 7.76, 1.87]]}}, "density": {"method": "The volume that VASP's r²SCAN+rVV10 gave after the learned potential's quench.", "known_error": "It was 4% from the measured density (root mean square) in 45 oxide glasses and dense films.", "g_per_cm3": 5.41}, "thermal_conductivity": {"method": "Calculated by the harmonic theory of Allen and Feldman, in r²SCAN+rVV10 without spin, by our plane-wave PAW DFT code. That relaxed the cell's atoms again at its volume, to 0.003 eV/Å, and found its force constants by perturbation theory, at 500 eV and Γ. They were interpolated to 4×4×4 wavevectors, with the long-ranged forces of the Born charges. A mode's diffusivity sums its couplings to the others by the heat flux, and we gave that sum's delta function a Gaussian's standard deviation of 1.2 meV, which is four spacings of the lower half of the modes. The modes have Bose–Einstein statistics, and the structure is frozen at every temperature. Anharmonicity, the long free paths of sound waves, any electrons' heat and a film's interfaces are left out.", "known_error": "It usually reads low, and it failed its check on films. For about 55 bulk oxide glasses at room temperature, it gave a median 0.8 of the measured value, and 0.65 to 1.1 for eight in ten. About a quarter of those were measured as diffusivities, which we multiplied by our own heat capacities. For 19 oxide and nitride films the median was 0.8 too, but that range was 0.5 to 1.6, and it predicted the changes between one laboratory's films no better than assuming none. In–Zn and In–Ga–Zn oxides read 0.45 to 0.75, and no oxide of Hf or Zr could be checked. Other temperatures are nearly unchecked, and the cold values can be much lower still, as Si₃N₄'s was at 100 K.", "cautions": ["Some of these results are doubtful; see the notes after them."], "at_300_k_w_per_m_k": 0.653, "along_x_y_and_z_at_300_k_w_per_m_k": [0.628, 0.713, 0.617], "by_temperature_w_per_m_k": {"100 K": 0.39, "150 K": 0.5, "200 K": 0.571, "250 K": 0.619, "300 K": 0.653, "400 K": 0.695, "500 K": 0.719, "600 K": 0.734}, "notes_on_the_results": {"cautions": ["In this cell, some interpolated modes away from Γ are imaginary, and are left out."]}}, "dielectric_response": {"method": "Perturbation theory in r²SCAN+rVV10 by our DFT code, on a shifted 2×2×2 mesh, with the ions' part from the harmonic modes at Γ. One soft mode can dominate that part in a cell.", "known_error": "These weren't themselves checked against measurements. In 356 oxide cells both constants were a median 2% above those of a method in VASP, whose static constant erred by about 25% against measured oxides. That one was 1.6 to 1.8 times too high for five of nine films with much La or Zr, and only 0.4 to 0.6 of the four highest measured constants, those of Nb₂O₅, SrTa₂O₆, LaLuO₃ and a bismuth borate.", "electronic_dielectric_constant": 3.64, "static_dielectric_constant": 13.4, "mean_born_charges_e": {"In": 3.3, "O": -1.93, "Si": 3.28, "Sn": 3.95}}, "run_times": ["r²SCAN+rVV10 relaxation, perturbation theory with a field and Allen–Feldman sums in our DFT code (102 atoms): 639 s on 16 vCPUs (AMD EPYC)."]}